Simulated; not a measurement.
{"formula": "Pt2Ag8Au", "space_group": "C2/m", "property": "electric field gradients and quadrupole couplings", "method": {"name": "r²SCAN", "program": "dft", "known_error": "These runs use's own PAW data, which differ from the ground state's."}, "notes": ["The gradients are for atoms at rest. Vzz is the tensor's principal value of largest size. A coupling is the size of eQVzz/h, for the isotope's tabulated quadrupole moment Q (Stone, IAEA, INDC(NDS)-0833, 2021). A site's number counts its element's sites in the structure's order.", "Spin–orbit coupling is left out, which can move the gradients at and beside Pt and Au. In our tests it moved some heavy elements' by next to nothing, and Bi's in Bi₂Se₃ by over half.", "We haven't compared a gradient at Pt with measurement, so the known error doesn't cover it."], "caution": "Some of these results are doubtful; see the notes after them.", "values": {"sites": {"Pt": {"Vzz_1e21_V_per_m2": 4.63, "asymmetry": 0.01}, "Ag1": {"Vzz_1e21_V_per_m2": -1.9, "asymmetry": 0.61}, "Ag2": {"Vzz_1e21_V_per_m2": -2.02, "asymmetry": 0.85}, "Ag3": {"Vzz_1e21_V_per_m2": 3.02, "asymmetry": 0.63}, "Ag4": {"Vzz_1e21_V_per_m2": -2.28, "asymmetry": 0.51}, "Au": {"Vzz_1e21_V_per_m2": 1.75, "asymmetry": 0.47, "Vzz_axis": "at 50° to its shortest bond (to Ag)", "isotope": "197Au", "quadrupole_coupling_size_MHz": 23.1, "highest_NQR_line_MHz": 12.0}}}, "structure": {"cell": {"a": 14.686, "b": 4.08, "c": 6.387, "beta": 104.61}, "sites": [["Pt", "4i", 0.2716, 0, 0.369], ["Ag", "4i", 0.0927, 0, 0.4583], ["Ag", "4i", 0.184, 0, 0.9105], ["Ag", "4i", 0.3626, 0, 0.8136], ["Ag", "4i", 0.4519, 0, 0.2721], ["Au", "2a", 0, 0, 0]], "relaxed_in": "r²SCAN", "starting_structure": "a calculated one from the Alexandria database"}, "ground_state": {"method": "r²SCAN", "program": "dft", "energy_above_hull_meV_per_atom": 24, "magnetic_order": "none"}, "notes_on_the_results": {"notes": ["At Au, a coarser mesh of k-points changes the gradient by 8%.", "By Löwdin's projections in the DFT code, Au's d orbitals hold 9.81 electrons, and dxy + dx²−y² − (dxz + dyz)/2 − dz² is 0.00, with z along the axis of Vzz. These counts move charge from anions to cations, so they compare only between sites with like neighbours, and to about 0.03 electron. A positive imbalance makes Vzz more positive, but uneven p orbitals, which aren't counted, often outweigh it.", "The gradient at Pt is what is left of large parts that cancel.", "The gradient at Au is less sure than the known error says. Those of linear gold(I) were 11 to 38% too small, and those of square-planar gold(III) up to 1.9 mm/s off, most of all where the measured one is near zero.", "At Pt, Ag1, Ag2, Ag3 and Ag4, a coarser mesh of k-points may change the gradient by up to a quarter, or by 0.04 × 10²¹ V/m² where it is small.", "Where the asymmetry is near 1, Vzz's sign and axis say little."]}, "run_times": {"this_property": ["r²SCAN single point with electric field gradients (11 atoms, 1,080 k-points): 63 s on 16 vCPUs (Intel Xeon).", "r²SCAN single point with electric field gradients on a coarser k-mesh as a check (11 atoms, 540 k-points): 70 s on 4 vCPUs (Intel Xeon).", "r²SCAN single point (11 atoms, 540 k-points): 62 s on 16 vCPUs (Intel Xeon).", "Together these used 38 vCPU-minutes."]}}